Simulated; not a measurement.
{"material": "amorphous Hf₀.₉P₀.₁O₂.₀₅ on 4H-SiC", "family": "amorphous insulators on GaN and silicon carbide", "design": {"channel": "4H-SiC", "host": "Hf", "guest": "P", "share": 0.1, "nitrogen": 0}, "what": "one periodic stack of amorphous Hf₀.₉P₀.₁O₂.₀₅ and 4H-SiC(0001), with two interfaces", "formula": "Hf32C120H24O86P4Si120", "method": "Quenched from the melt with the learned potential PET-MAD, and partly relaxed in r²SCAN with the channel's inner planes held. The barriers use this stack's line-up, HSE06 edges for the channel, and dielectric-dependent PBE0 edges for the vibrating glass. The channel is two mirrored halves, whose backs are capped with hydrogen and face each other across a gap.", "check_against_measurements": {"summary": "Barriers for holes were compared with 18 photoemission values from three groups, mostly of simple oxides on GaN. A change of insulator within one group's values was 0.63 eV off, against 1.03 eV for predicting no change, but among the metal oxides alone it was hardly better than predicting no change. Barriers for electrons failed the same check (1.6 eV off, no better than no change), and oxynitrides, the interface's own dipole and the other properties are unchecked.", "properties": {"barrier for holes": {"bar": "missed, with an error in a change of 0.63 eV, where 0.5 was allowed and predicting no change gives 1.03", "least_change_taken_as_resolved": "0.65 eV"}}, "failed": {"barrier for electrons": "an error in a change of 1.63 eV, against a bar of 0.50 and 1.60 for predicting no change"}}, "known_limit": "Against 12 measured cases on GaN and SiC, ten of this method's conduction edges were within about 0.8 eV, as often high as low. MgO's was about 3 eV too low, and that of an oxide of Al and Ti 1.5 eV too high. So a change in the barrier for electrons between insulators was no better than predicting none.", "caveats": ["By our own rule, a cell is partly crystallised if its cations' strongest Bragg peak is over half a perfect crystal's. Glassy ones have 0.15 to 0.4 of it, and some lie between.", "The hybrid's gaps of these glasses can miss those of real films by about 2 eV either way. Silica's is 9.9 eV against a measured 8.9 (Afanas'ev and Stesmans, 2000), and MgO's barriers on GaN are 2.3 eV for holes and 0.1 for electrons, against a measured 1.2 and 2.8 (Supardan and colleagues, 2019)."], "against_photoemission": "This very pair wasn't compared. In the check's HfO₂ on 4H-SiC, the insulator's conduction edge over the channel's valence edge is 0.23 eV above one group's measured value, and the barrier for holes is 0.57 eV above one group's measured value. This design may miss by another amount.", "quench_ps": 13.8, "partly_crystallised": false, "strongest_bragg_peak_of_the_cations": 0.214, "barriers_ev": {"electrons": 1.469, "holes": 1.79}, "r2scan_gap_at_one_k_point_ev": 0.021, "largest_force_left_ev_angstrom": 0.128, "structure_from_learned_potential": {"lattice_angstrom": [[9.228, 5.328, 0.0], [-9.228, 5.328, 0.0], [0.0, 0.0, 46.896]], "sites_fractional": [["Si", 0.0016, 0.5016, 0.5852], ["Si", 0.1675, 0.8323, 0.584], ["Si", 0.9984, 0.0001, 0.5832], ["Si", 0.1684, 0.3337, 0.5854], ["Si", 0.3344, 0.6687, 0.5851], ["Si", 0.3299, 0.1661, 0.5853], ["Si", 0.4984, 0.4984, 0.5855], ["Si", 0.6676, 0.8332, 0.5843], ["Si", 0.5007, 0.9974, 0.5844], ["Si", 0.6657, 0.3299, 0.5844], ["Si", 0.836, 0.6651, 0.5853], ["Si", 0.8395, 0.1696, 0.5843], ["C", 0.1673, 0.667, 0.5707], ["C", 0.3344, 0.0008, 0.5714], ["C", 0.1664, 0.1677, 0.5704], ["C", 0.3337, 0.5009, 0.5715], ["C", 0.5007, 0.8326, 0.5703], ["C", 0.4993, 0.3316, 0.5716], ["C", 0.6676, 0.6651, 0.572], ["C", 0.833, 0.0008, 0.5701], ["C", 0.6685, 0.165, 0.5713], ["C", 0.8323, 0.4971, 0.5711], ["C", 0.001, 0.8327, 0.5707], ["C", 0.0032, 0.3358, 0.5713], ["Si", 0.1667, 0.6666, 0.5309], ["Si", 0.3334, 0.0002, 0.531], ["Si", 0.1668, 0.1672, 0.5308], ["Si", 0.3333, 0.5002, 0.5313], ["Si", 0.5, 0.833, 0.5307], ["Si", 0.4997, 0.333, 0.5312], ["Si", 0.6668, 0.6662, 0.5314], ["Si", 0.833, 0.0003, 0.5305], ["Si", 0.667, 0.1663, 0.5309], ["Si", 0.8329, 0.4994, 0.531], ["Si", 0.0001, 0.833, 0.5308], ["Si", 0.0008, 0.3339, 0.5311], ["C", 0.1667, 0.5, 0.5174], ["C", 0.3333, 0.8333, 0.5174], ["C", 0.1667, 1.0, 0.5174], ["C", 0.3333, 0.3333, 0.5174], ["C", 0.5, 0.6667, 0.5174], ["C", 0.5, 0.1667, 0.5174], ["C", 0.6667, 0.5, 0.5174], ["C", 0.8333, 0.8333, 0.5174], ["C", 0.6667, 1.0, 0.5174], ["C", 0.8333, 0.3333, 0.5174], ["C", 0.0, 0.6667, 0.5174], ["C", 0.0, 0.1667, 0.5174], ["Si", 0.1667, 0.5, 0.477], ["Si", 0.3333, 0.8333, 0.477], ["Si", 0.1667, 1.0, 0.477], ["Si", 0.3333, 0.3333, 0.477], ["Si", 0.5, 0.6667, 0.477], ["Si", 0.5, 0.1667, 0.477], ["Si", 0.6667, 0.5, 0.477], ["Si", 0.8333, 0.8333, 0.477], ["Si", 0.6667, 1.0, 0.477], ["Si", 0.8333, 0.3333, 0.477], ["Si", 0.0, 0.6667, 0.477], ["Si", 0.0, 0.1667, 0.477], ["C", 0.1667, 0.6667, 0.4635], ["C", 0.3333, 0.0, 0.4635], ["C", 0.1667, 0.1667, 0.4635], ["C", 0.3333, 0.5, 0.4635], ["C", 0.5, 0.8333, 0.4635], ["C", 0.5, 0.3333, 0.4635], ["C", 0.6667, 0.6667, 0.4635], ["C", 0.8333, 0.0, 0.4635], ["C", 0.6667, 0.1667, 0.4635], ["C", 0.8333, 0.5, 0.4635], ["C", 0.0, 0.8333, 0.4635], ["C", 0.0, 0.3333, 0.4635], ["Si", 0.1667, 0.6667, 0.4233], ["Si", 0.3333, 0.0, 0.4233], ["Si", 0.1667, 0.1667, 0.4233], ["Si", 0.3333, 0.5, 0.4233], ["Si", 0.5, 0.8333, 0.4233], ["Si", 0.5, 0.3333, 0.4233], ["Si", 0.6667, 0.6667, 0.4233], ["Si", 0.8333, 0.0, 0.4233], ["Si", 0.6667, 0.1667, 0.4233], ["Si", 0.8333, 0.5, 0.4233], ["Si", 0.0, 0.8333, 0.4233], ["Si", 0.0, 0.3333, 0.4233], ["C", 1.0, 0.5, 0.41], ["C", 0.1667, 0.8333, 0.41], ["C", 0.0, 0.0, 0.41], ["C", 0.1667, 0.3333, 0.41], ["C", 0.3333, 0.6667, 0.41], ["C", 0.3333, 0.1667, 0.41], ["C", 0.5, 0.5, 0.41], ["C", 0.6667, 0.8333, 0.41], ["C", 0.5, 1.0, 0.41], ["C", 0.6667, 0.3333, 0.41], ["C", 0.8333, 0.6667, 0.41], ["C", 0.8333, 0.1667, 0.41], ["Si", 1.0, 0.5, 0.3696], ["Si", 0.1667, 0.8333, 0.3696], ["Si", 0.0, 0.0, 0.3696], ["Si", 0.1667, 0.3333, 0.3696], ["Si", 0.3333, 0.6667, 0.3696], ["Si", 0.3333, 0.1667, 0.3696], ["Si", 0.5, 0.5, 0.3696], ["Si", 0.6667, 0.8333, 0.3696], ["Si", 0.5, 1.0, 0.3696], ["Si", 0.6667, 0.3333, 0.3696], ["Si", 0.8333, 0.6667, 0.3696], ["Si", 0.8333, 0.1667, 0.3696], ["C", 0.1667, 0.6667, 0.3562], ["C", 0.3333, 0.0, 0.3562], ["C", 0.1667, 0.1667, 0.3562], ["C", 0.3333, 0.5, 0.3562], ["C", 0.5, 0.8333, 0.3562], ["C", 0.5, 0.3333, 0.3562], ["C", 0.6667, 0.6667, 0.3562], ["C", 0.8333, 0.0, 0.3562], ["C", 0.6667, 0.1667, 0.3562], ["C", 0.8333, 0.5, 0.3562], ["C", 0.0, 0.8333, 0.3562], ["C", 0.0, 0.3333, 0.3562], ["H", 0.1667, 0.6667, 0.3333], ["H", 0.3333, 0.0, 0.3333], ["H", 0.1667, 0.1667, 0.3333], ["H", 0.3333, 0.5, 0.3333], ["H", 0.5, 0.8333, 0.3333], ["H", 0.5, 0.3333, 0.3333], ["H", 0.6667, 0.6667, 0.3333], ["H", 0.8333, 0.0, 0.3333], ["H", 0.6667, 0.1667, 0.3333], ["H", 0.8333, 0.5, 0.3333], ["H", 0.0, 0.8333, 0.3333], ["H", 0.0, 0.3333, 0.3333], ["Si", 0.0005, 0.5031, 0.9998], ["Si", 0.1626, 0.8401, 0.0018], ["Si", 0.9994, 0.0067, 0.0007], ["Si", 0.1646, 0.3372, 0.9995], ["Si", 0.3335, 0.6726, 0.0003], ["Si", 0.3318, 0.1774, 0.9992], ["Si", 0.4995, 0.504, 0.9997], ["Si", 0.6649, 0.8385, 0.0007], ["Si", 0.5004, 0.0047, 0.0002], ["Si", 0.6661, 0.338, 0.9981], ["Si", 0.8307, 0.6753, 0.9985], ["Si", 0.8331, 0.1713, 0.0005], ["C", 0.1651, 0.6711, 0.0137], ["C", 0.3331, 0.0074, 0.0126], ["C", 0.1654, 0.1728, 0.014], ["C", 0.3319, 0.5033, 0.013], ["C", 0.4988, 0.8374, 0.0142], ["C", 0.5015, 0.3387, 0.0132], ["C", 0.6644, 0.6706, 0.0134], ["C", 0.8315, 0.0046, 0.0139], ["C", 0.6672, 0.1724, 0.0133], ["C", 0.8334, 0.5059, 0.0117], ["C", 0.9962, 0.8377, 0.0143], ["C", 0.9992, 0.337, 0.0135], ["Si", 0.1662, 0.6671, 0.0537], ["Si", 0.3335, 0.0017, 0.0533], ["Si", 0.1667, 0.1679, 0.0537], ["Si", 0.3331, 0.5002, 0.0534], ["Si", 0.4998, 0.8338, 0.0539], ["Si", 0.5005, 0.3342, 0.0533], ["Si", 0.6663, 0.6671, 0.0535], ["Si", 0.8329, 0.0008, 0.0538], ["Si", 0.6669, 0.168, 0.0534], ["Si", 0.8332, 0.5012, 0.0528], ["Si", 0.9989, 0.8336, 0.0539], ["Si", 0.9999, 0.3337, 0.0537], ["C", 0.1667, 0.5, 0.067], ["C", 0.3333, 0.8333, 0.067], ["C", 0.1667, 1.0, 0.067], ["C", 0.3333, 0.3333, 0.067], ["C", 0.5, 0.6667, 0.067], ["C", 0.5, 0.1667, 0.067], ["C", 0.6667, 0.5, 0.067], ["C", 0.8333, 0.8333, 0.067], ["C", 0.6667, 1.0, 0.067], ["C", 0.8333, 0.3333, 0.067], ["C", 0.0, 0.6667, 0.067], ["C", 0.0, 0.1667, 0.067], ["Si", 0.1667, 0.5, 0.1074], ["Si", 0.3333, 0.8333, 0.1074], ["Si", 0.1667, 1.0, 0.1074], ["Si", 0.3333, 0.3333, 0.1074], ["Si", 0.5, 0.6667, 0.1074], ["Si", 0.5, 0.1667, 0.1074], ["Si", 0.6667, 0.5, 0.1074], ["Si", 0.8333, 0.8333, 0.1074], ["Si", 0.6667, 1.0, 0.1074], ["Si", 0.8333, 0.3333, 0.1074], ["Si", 0.0, 0.6667, 0.1074], ["Si", 0.0, 0.1667, 0.1074], ["C", 0.1667, 0.6667, 0.1208], ["C", 0.3333, 0.0, 0.1208], ["C", 0.1667, 0.1667, 0.1208], ["C", 0.3333, 0.5, 0.1208], ["C", 0.5, 0.8333, 0.1208], ["C", 0.5, 0.3333, 0.1208], ["C", 0.6667, 0.6667, 0.1208], ["C", 0.8333, 0.0, 0.1208], ["C", 0.6667, 0.1667, 0.1208], ["C", 0.8333, 0.5, 0.1208], ["C", 0.0, 0.8333, 0.1208], ["C", 0.0, 0.3333, 0.1208], ["Si", 0.1667, 0.6667, 0.1611], ["Si", 0.3333, 0.0, 0.1611], ["Si", 0.1667, 0.1667, 0.1611], ["Si", 0.3333, 0.5, 0.1611], ["Si", 0.5, 0.8333, 0.1611], ["Si", 0.5, 0.3333, 0.1611], ["Si", 0.6667, 0.6667, 0.1611], ["Si", 0.8333, 0.0, 0.1611], ["Si", 0.6667, 0.1667, 0.1611], ["Si", 0.8333, 0.5, 0.1611], ["Si", 0.0, 0.8333, 0.1611], ["Si", 0.0, 0.3333, 0.1611], ["C", 1.0, 0.5, 0.1744], ["C", 0.1667, 0.8333, 0.1744], ["C", 0.0, 0.0, 0.1744], ["C", 0.1667, 0.3333, 0.1744], ["C", 0.3333, 0.6667, 0.1744], ["C", 0.3333, 0.1667, 0.1744], ["C", 0.5, 0.5, 0.1744], ["C", 0.6667, 0.8333, 0.1744], ["C", 0.5, 1.0, 0.1744], ["C", 0.6667, 0.3333, 0.1744], ["C", 0.8333, 0.6667, 0.1744], ["C", 0.8333, 0.1667, 0.1744], ["Si", 1.0, 0.5, 0.2148], ["Si", 0.1667, 0.8333, 0.2148], ["Si", 0.0, 0.0, 0.2148], ["Si", 0.1667, 0.3333, 0.2148], ["Si", 0.3333, 0.6667, 0.2148], ["Si", 0.3333, 0.1667, 0.2148], ["Si", 0.5, 0.5, 0.2148], ["Si", 0.6667, 0.8333, 0.2148], ["Si", 0.5, 1.0, 0.2148], ["Si", 0.6667, 0.3333, 0.2148], ["Si", 0.8333, 0.6667, 0.2148], ["Si", 0.8333, 0.1667, 0.2148], ["C", 0.1667, 0.6667, 0.2282], ["C", 0.3333, 0.0, 0.2282], ["C", 0.1667, 0.1667, 0.2282], ["C", 0.3333, 0.5, 0.2282], ["C", 0.5, 0.8333, 0.2282], ["C", 0.5, 0.3333, 0.2282], ["C", 0.6667, 0.6667, 0.2282], ["C", 0.8333, 0.0, 0.2282], ["C", 0.6667, 0.1667, 0.2282], ["C", 0.8333, 0.5, 0.2282], ["C", 0.0, 0.8333, 0.2282], ["C", 0.0, 0.3333, 0.2282], ["H", 0.1667, 0.6667, 0.251], ["H", 0.3333, 0.0, 0.251], ["H", 0.1667, 0.1667, 0.251], ["H", 0.3333, 0.5, 0.251], ["H", 0.5, 0.8333, 0.251], ["H", 0.5, 0.3333, 0.251], ["H", 0.6667, 0.6667, 0.251], ["H", 0.8333, 0.0, 0.251], ["H", 0.6667, 0.1667, 0.251], ["H", 0.8333, 0.5, 0.251], ["H", 0.0, 0.8333, 0.251], ["H", 0.0, 0.3333, 0.251], ["Hf", 0.609, 0.0443, 0.7075], ["O", 0.3719, 0.0294, 0.8088], ["O", 0.1445, 0.3018, 0.9105], ["O", 0.5021, 0.2718, 0.6622], ["P", 0.6498, 0.3021, 0.6527], ["O", 0.9938, 0.4178, 0.8593], ["O", 0.5701, 0.5731, 0.8324], ["O", 0.8377, 0.1742, 0.9647], ["O", 0.5784, 0.8315, 0.9137], ["O", 0.4223, 0.5577, 0.9164], ["O", 0.1671, 0.0207, 0.9164], ["Hf", 0.1283, 0.9838, 0.645], ["O", 0.7765, 0.412, 0.8161], ["O", 0.0228, 0.7108, 0.918], ["Hf", 0.6596, 0.0087, 0.9387], ["O", 0.4392, 0.7775, 0.8193], ["Hf", 0.0249, 0.246, 0.6551], ["O", 0.1693, 0.3303, 0.6201], ["Hf", 0.2501, 0.9894, 0.7097], ["O", 0.8235, 0.8426, 0.917], ["O", 0.1736, 0.8361, 0.6195], ["O", 0.798, 0.9354, 0.8355], ["O", 0.621, 0.3136, 0.7659], ["Hf", 0.2879, 0.3149, 0.749], ["O", 0.4775, 0.4744, 0.7324], ["Hf", 0.3297, 0.3513, 0.9365], ["O", 0.0044, 0.8093, 0.6674], ["O", 0.171, 0.6699, 0.6706], ["O", 0.8664, 0.6216, 0.8608], ["O", 0.5161, 0.0069, 0.9661], ["Hf", 0.7957, 0.397, 0.7422], ["O", 0.5018, 0.2903, 0.8281], ["Hf", 0.3847, 0.5516, 0.8205], ["O", 0.1627, 0.163, 0.6651], ["O", 0.3286, 0.2068, 0.9656], ["Hf", 0.3663, 0.3538, 0.6514], ["O", 0.6144, 0.9028, 0.7308], ["O", 0.2507, 0.1615, 0.7223], ["O", 0.7618, 0.2295, 0.7218], ["Hf", 0.6915, 0.0012, 0.6439], ["O", 0.8535, 0.6616, 0.6192], ["O", 0.2952, 0.9767, 0.6685], ["O", 0.7234, 0.1648, 0.8331], ["Hf", 0.9848, 0.3225, 0.9339], ["O", 0.0653, 0.0287, 0.83], ["O", 0.2685, 0.3355, 0.841], ["Hf", 0.6784, 0.473, 0.8449], ["O", 0.6246, 0.0513, 0.7835], ["O", 0.5028, 0.9895, 0.6192], ["O", 0.433, 0.0268, 0.7233], ["Hf", 0.153, 0.3731, 0.8703], ["O", 0.5764, 0.1202, 0.9141], ["Hf", 0.172, 0.6928, 0.943], ["O", 0.3264, 0.6808, 0.966], ["O", 0.5124, 0.9502, 0.8677], ["Hf", 0.7008, 0.1488, 0.8758], ["O", 0.8225, 0.6951, 0.9642], ["P", 0.6005, 0.5357, 0.7084], ["O", 0.1592, 0.341, 0.9641], ["Hf", 0.166, 0.5171, 0.6983], ["O", 0.2503, 0.4276, 0.6734], ["O", 0.3132, 0.045, 0.8619], ["O", 0.6689, 0.6971, 0.7154], ["O", 0.878, 0.4115, 0.914], ["Hf", 0.9297, 0.3463, 0.816], ["O", 0.6681, 0.3185, 0.8753], ["Hf", 0.0025, 0.5939, 0.8825], ["O", 0.1643, 0.555, 0.9102], ["O", 0.1496, 0.481, 0.81], ["O", 0.0045, 0.5113, 0.6194], ["O", 0.3258, 0.5779, 0.8618], ["Hf", 0.5232, 0.7034, 0.7435], ["O", 0.4334, 0.2688, 0.9131], ["Hf", 0.6458, 0.9127, 0.8058], ["O", 0.3366, 0.6869, 0.6192], ["O", 0.1418, 0.3695, 0.7373], ["O", 0.8513, 0.1737, 0.6194], ["O", 0.3121, 0.1625, 0.6198], ["O", 0.4822, 0.4816, 0.6196], ["O", 0.6672, 0.3392, 0.9635], ["O", 0.7028, 0.479, 0.7146], ["Hf", 0.5898, 0.2028, 0.8003], ["O", 0.6585, 0.3107, 0.6193], ["Hf", 0.9932, 0.8728, 0.9366], ["O", 0.8267, 0.1447, 0.9103], ["Hf", 0.3493, 0.0504, 0.9032], ["O", 0.9342, 0.391, 0.7743], ["O", 0.1936, 0.737, 0.8636], ["O", 0.5194, 0.8923, 0.6716], ["Hf", 0.6624, 0.3592, 0.9209], ["O", 0.6748, 0.5414, 0.9128], ["P", 0.949, 0.0704, 0.8329], ["O", 0.6725, 0.8455, 0.6185], ["O", 0.0926, 0.8238, 0.7306], ["Hf", 0.348, 0.8893, 0.8405], ["Hf", 0.2871, 0.1613, 0.8244], ["O", 0.3249, 0.8471, 0.9167], ["O", 0.6309, 0.7679, 0.7801], ["Hf", 0.6412, 0.6847, 0.9332], ["Hf", 0.3814, 0.7079, 0.8961], ["O", 0.3588, 0.5302, 0.7765], ["O", 0.0313, 0.557, 0.7291], ["O", 0.3174, 0.6473, 0.7306], ["O", 0.9863, 0.3731, 0.6786], ["O", 0.4974, 0.5079, 0.9646], ["O", 0.9771, 0.1674, 0.8594], ["O", 0.9944, 0.9986, 0.6174], ["O", 0.1454, 0.8361, 0.967], ["O", 0.14, 0.7053, 0.7723], ["O", 0.0004, 0.0104, 0.9667], ["O", 0.0159, 0.4978, 0.9646], ["Hf", 0.3387, 0.8279, 0.6479], ["Hf", 0.1618, 0.5263, 0.7661], ["O", 0.6682, 0.1762, 0.6634], ["O", 0.5277, 0.5021, 0.6797], ["O", 0.6623, 0.8456, 0.9658], ["O", 0.274, 0.2236, 0.7856], ["P", 0.0208, 0.6864, 0.7499], ["Hf", 0.9595, 0.6195, 0.6497], ["O", 0.774, 0.4473, 0.6629], ["O", 0.8519, 0.0634, 0.6701], ["O", 0.9446, 0.1587, 0.8069]]}, "structure_after_r2scan": {"lattice_angstrom": [[9.228, 5.328, 0.0], [-9.228, 5.328, 0.0], [0.0, 0.0, 46.896]], "sites_fractional": [["Si", 0.0019, 0.5006, 0.585], ["Si", 0.1678, 0.8309, 0.5842], ["Si", 0.9999, 0.0004, 0.5842], ["Si", 0.1684, 0.3333, 0.5857], ["Si", 0.3349, 0.6667, 0.5845], ["Si", 0.3315, 0.1656, 0.5855], ["Si", 0.4995, 0.4969, 0.5855], ["Si", 0.6677, 0.8298, 0.5831], ["Si", 0.5, 0.9957, 0.5838], ["Si", 0.6672, 0.3294, 0.5842], ["Si", 0.8351, 0.6636, 0.585], ["Si", 0.8384, 0.1666, 0.5836], ["C", 0.1673, 0.6657, 0.5707], ["C", 0.3338, 0.999, 0.5715], ["C", 0.1666, 0.1666, 0.5709], ["C", 0.334, 0.4989, 0.5717], ["C", 0.5007, 0.8309, 0.57], ["C", 0.5002, 0.3303, 0.5717], ["C", 0.667, 0.6621, 0.5715], ["C", 0.834, 0.9984, 0.5702], ["C", 0.668, 0.1636, 0.5712], ["C", 0.8325, 0.496, 0.571], ["C", 0.0009, 0.8323, 0.5714], ["C", 0.0024, 0.334, 0.5713], ["Si", 0.1669, 0.6667, 0.5308], ["Si", 0.3335, 0.0001, 0.5311], ["Si", 0.167, 0.1672, 0.531], ["Si", 0.3336, 0.4999, 0.5313], ["Si", 0.5001, 0.833, 0.5305], ["Si", 0.5001, 0.333, 0.5313], ["Si", 0.6668, 0.6656, 0.5311], ["Si", 0.8339, 0.0002, 0.5305], ["Si", 0.6672, 0.1662, 0.5309], ["Si", 0.8333, 0.4995, 0.531], ["Si", 0.0004, 0.8335, 0.5311], ["Si", 0.001, 0.3339, 0.5311], ["C", 0.1667, 0.5, 0.5174], ["C", 0.3333, 0.8333, 0.5174], ["C", 0.1667, 1.0, 0.5174], ["C", 0.3333, 0.3333, 0.5174], ["C", 0.5, 0.6667, 0.5174], ["C", 0.5, 0.1667, 0.5174], ["C", 0.6667, 0.5, 0.5174], ["C", 0.8333, 0.8333, 0.5174], ["C", 0.6667, 1.0, 0.5174], ["C", 0.8333, 0.3333, 0.5174], ["C", 0.0, 0.6667, 0.5174], ["C", 0.0, 0.1667, 0.5174], ["Si", 0.1667, 0.5, 0.477], ["Si", 0.3333, 0.8333, 0.477], ["Si", 0.1667, 1.0, 0.477], ["Si", 0.3333, 0.3333, 0.477], ["Si", 0.5, 0.6667, 0.477], ["Si", 0.5, 0.1667, 0.477], ["Si", 0.6667, 0.5, 0.477], ["Si", 0.8333, 0.8333, 0.477], ["Si", 0.6667, 1.0, 0.477], ["Si", 0.8333, 0.3333, 0.477], ["Si", 0.0, 0.6667, 0.477], ["Si", 0.0, 0.1667, 0.477], ["C", 0.1667, 0.6667, 0.4635], ["C", 0.3333, 0.0, 0.4635], ["C", 0.1667, 0.1667, 0.4635], ["C", 0.3333, 0.5, 0.4635], ["C", 0.5, 0.8333, 0.4635], ["C", 0.5, 0.3333, 0.4635], ["C", 0.6667, 0.6667, 0.4635], ["C", 0.8333, 0.0, 0.4635], ["C", 0.6667, 0.1667, 0.4635], ["C", 0.8333, 0.5, 0.4635], ["C", 0.0, 0.8333, 0.4635], ["C", 0.0, 0.3333, 0.4635], ["Si", 0.1667, 0.6667, 0.4233], ["Si", 0.3333, 0.0, 0.4233], ["Si", 0.1667, 0.1667, 0.4233], ["Si", 0.3333, 0.5, 0.4233], ["Si", 0.5, 0.8333, 0.4233], ["Si", 0.5, 0.3333, 0.4233], ["Si", 0.6667, 0.6667, 0.4233], ["Si", 0.8333, 0.0, 0.4233], ["Si", 0.6667, 0.1667, 0.4233], ["Si", 0.8333, 0.5, 0.4233], ["Si", 0.0, 0.8333, 0.4233], ["Si", 0.0, 0.3333, 0.4233], ["C", 1.0, 0.5, 0.41], ["C", 0.1667, 0.8333, 0.41], ["C", 0.0, 0.0, 0.41], ["C", 0.1667, 0.3333, 0.41], ["C", 0.3333, 0.6667, 0.41], ["C", 0.3333, 0.1667, 0.41], ["C", 0.5, 0.5, 0.41], ["C", 0.6667, 0.8333, 0.41], ["C", 0.5, 1.0, 0.41], ["C", 0.6667, 0.3333, 0.41], ["C", 0.8333, 0.6667, 0.41], ["C", 0.8333, 0.1667, 0.41], ["Si", 1.0, 0.5, 0.3696], ["Si", 0.1667, 0.8333, 0.3696], ["Si", 0.0, 0.0, 0.3696], ["Si", 0.1667, 0.3333, 0.3696], ["Si", 0.3333, 0.6667, 0.3696], ["Si", 0.3333, 0.1667, 0.3696], ["Si", 0.5, 0.5, 0.3696], ["Si", 0.6667, 0.8333, 0.3696], ["Si", 0.5, 1.0, 0.3696], ["Si", 0.6667, 0.3333, 0.3696], ["Si", 0.8333, 0.6667, 0.3696], ["Si", 0.8333, 0.1667, 0.3696], ["C", 0.1667, 0.6667, 0.3562], ["C", 0.3333, 0.0, 0.3562], ["C", 0.1667, 0.1667, 0.3562], ["C", 0.3333, 0.5, 0.3562], ["C", 0.5, 0.8333, 0.3562], ["C", 0.5, 0.3333, 0.3562], ["C", 0.6667, 0.6667, 0.3562], ["C", 0.8333, 0.0, 0.3562], ["C", 0.6667, 0.1667, 0.3562], ["C", 0.8333, 0.5, 0.3562], ["C", 0.0, 0.8333, 0.3562], ["C", 0.0, 0.3333, 0.3562], ["H", 0.1667, 0.6667, 0.3333], ["H", 0.3333, 0.0, 0.3333], ["H", 0.1667, 0.1667, 0.3333], ["H", 0.3333, 0.5, 0.3333], ["H", 0.5, 0.8333, 0.3333], ["H", 0.5, 0.3333, 0.3333], ["H", 0.6667, 0.6667, 0.3333], ["H", 0.8333, 0.0, 0.3333], ["H", 0.6667, 0.1667, 0.3333], ["H", 0.8333, 0.5, 0.3333], ["H", 0.0, 0.8333, 0.3333], ["H", 0.0, 0.3333, 0.3333], ["Si", 0.0002, 0.4988, 0.9997], ["Si", 0.1627, 0.8366, 0.0015], ["Si", 1.0, 0.0028, 0.0001], ["Si", 0.1656, 0.3343, 0.9994], ["Si", 0.3345, 0.6697, 0.0003], ["Si", 0.3322, 0.1729, 0.9992], ["Si", 0.4995, 0.5004, 0.9998], ["Si", 0.6657, 0.8346, 0.0009], ["Si", 0.5016, 0.0014, 0.0001], ["Si", 0.666, 0.3346, 0.9981], ["Si", 0.8309, 0.6712, 0.9986], ["Si", 0.8338, 0.1684, 0.0003], ["C", 0.165, 0.6678, 0.0135], ["C", 0.3333, 0.0034, 0.0124], ["C", 0.1651, 0.169, 0.0137], ["C", 0.3321, 0.5003, 0.0129], ["C", 0.4994, 0.8342, 0.0142], ["C", 0.5012, 0.335, 0.0132], ["C", 0.6643, 0.6668, 0.0134], ["C", 0.8322, 0.0017, 0.0136], ["C", 0.6674, 0.1695, 0.0131], ["C", 0.8333, 0.5023, 0.0116], ["C", 0.9964, 0.8344, 0.0141], ["C", 0.9995, 0.3335, 0.0134], ["Si", 0.1663, 0.6668, 0.0536], ["Si", 0.3338, 0.0013, 0.0531], ["Si", 0.1667, 0.1675, 0.0535], ["Si", 0.3334, 0.5, 0.0533], ["Si", 0.5001, 0.8336, 0.0538], ["Si", 0.5007, 0.3338, 0.0532], ["Si", 0.6665, 0.6666, 0.0535], ["Si", 0.8334, 0.0006, 0.0536], ["Si", 0.6672, 0.1677, 0.0533], ["Si", 0.8335, 0.5008, 0.0527], ["Si", 0.9991, 0.8334, 0.0537], ["Si", 0.0002, 0.3333, 0.0535], ["C", 0.1667, 0.5, 0.067], ["C", 0.3333, 0.8333, 0.067], ["C", 0.1667, 1.0, 0.067], ["C", 0.3333, 0.3333, 0.067], ["C", 0.5, 0.6667, 0.067], ["C", 0.5, 0.1667, 0.067], ["C", 0.6667, 0.5, 0.067], ["C", 0.8333, 0.8333, 0.067], ["C", 0.6667, 1.0, 0.067], ["C", 0.8333, 0.3333, 0.067], ["C", 0.0, 0.6667, 0.067], ["C", 0.0, 0.1667, 0.067], ["Si", 0.1667, 0.5, 0.1074], ["Si", 0.3333, 0.8333, 0.1074], ["Si", 0.1667, 1.0, 0.1074], ["Si", 0.3333, 0.3333, 0.1074], ["Si", 0.5, 0.6667, 0.1074], ["Si", 0.5, 0.1667, 0.1074], ["Si", 0.6667, 0.5, 0.1074], ["Si", 0.8333, 0.8333, 0.1074], ["Si", 0.6667, 1.0, 0.1074], ["Si", 0.8333, 0.3333, 0.1074], ["Si", 0.0, 0.6667, 0.1074], ["Si", 0.0, 0.1667, 0.1074], ["C", 0.1667, 0.6667, 0.1208], ["C", 0.3333, 0.0, 0.1208], ["C", 0.1667, 0.1667, 0.1208], ["C", 0.3333, 0.5, 0.1208], ["C", 0.5, 0.8333, 0.1208], ["C", 0.5, 0.3333, 0.1208], ["C", 0.6667, 0.6667, 0.1208], ["C", 0.8333, 0.0, 0.1208], ["C", 0.6667, 0.1667, 0.1208], ["C", 0.8333, 0.5, 0.1208], ["C", 0.0, 0.8333, 0.1208], ["C", 0.0, 0.3333, 0.1208], ["Si", 0.1667, 0.6667, 0.1611], ["Si", 0.3333, 0.0, 0.1611], ["Si", 0.1667, 0.1667, 0.1611], ["Si", 0.3333, 0.5, 0.1611], ["Si", 0.5, 0.8333, 0.1611], ["Si", 0.5, 0.3333, 0.1611], ["Si", 0.6667, 0.6667, 0.1611], ["Si", 0.8333, 0.0, 0.1611], ["Si", 0.6667, 0.1667, 0.1611], ["Si", 0.8333, 0.5, 0.1611], ["Si", 0.0, 0.8333, 0.1611], ["Si", 0.0, 0.3333, 0.1611], ["C", 1.0, 0.5, 0.1744], ["C", 0.1667, 0.8333, 0.1744], ["C", 0.0, 0.0, 0.1744], ["C", 0.1667, 0.3333, 0.1744], ["C", 0.3333, 0.6667, 0.1744], ["C", 0.3333, 0.1667, 0.1744], ["C", 0.5, 0.5, 0.1744], ["C", 0.6667, 0.8333, 0.1744], ["C", 0.5, 1.0, 0.1744], ["C", 0.6667, 0.3333, 0.1744], ["C", 0.8333, 0.6667, 0.1744], ["C", 0.8333, 0.1667, 0.1744], ["Si", 1.0, 0.5, 0.2148], ["Si", 0.1667, 0.8333, 0.2148], ["Si", 0.0, 0.0, 0.2148], ["Si", 0.1667, 0.3333, 0.2148], ["Si", 0.3333, 0.6667, 0.2148], ["Si", 0.3333, 0.1667, 0.2148], ["Si", 0.5, 0.5, 0.2148], ["Si", 0.6667, 0.8333, 0.2148], ["Si", 0.5, 1.0, 0.2148], ["Si", 0.6667, 0.3333, 0.2148], ["Si", 0.8333, 0.6667, 0.2148], ["Si", 0.8333, 0.1667, 0.2148], ["C", 0.1667, 0.6667, 0.2282], ["C", 0.3333, 0.0, 0.2282], ["C", 0.1667, 0.1667, 0.2282], ["C", 0.3333, 0.5, 0.2282], ["C", 0.5, 0.8333, 0.2282], ["C", 0.5, 0.3333, 0.2282], ["C", 0.6667, 0.6667, 0.2282], ["C", 0.8333, 0.0, 0.2282], ["C", 0.6667, 0.1667, 0.2282], ["C", 0.8333, 0.5, 0.2282], ["C", 0.0, 0.8333, 0.2282], ["C", 0.0, 0.3333, 0.2282], ["H", 0.1667, 0.6667, 0.251], ["H", 0.3333, 0.0, 0.251], ["H", 0.1667, 0.1667, 0.251], ["H", 0.3333, 0.5, 0.251], ["H", 0.5, 0.8333, 0.251], ["H", 0.5, 0.3333, 0.251], ["H", 0.6667, 0.6667, 0.251], ["H", 0.8333, 0.0, 0.251], ["H", 0.6667, 0.1667, 0.251], ["H", 0.8333, 0.5, 0.251], ["H", 0.0, 0.8333, 0.251], ["H", 0.0, 0.3333, 0.251], ["Hf", 0.6756, 0.0432, 0.7044], ["O", 0.3805, 0.0078, 0.8088], ["O", 0.1464, 0.2872, 0.9095], ["O", 0.5099, 0.2648, 0.662], ["P", 0.6595, 0.2991, 0.6525], ["O", 0.0027, 0.4023, 0.8598], ["O", 0.5862, 0.5555, 0.8329], ["O", 0.8392, 0.1698, 0.9644], ["O", 0.576, 0.8197, 0.9148], ["O", 0.4239, 0.5449, 0.9161], ["O", 0.1655, 0.0075, 0.9153], ["Hf", 0.1414, 0.9886, 0.646], ["O", 0.7891, 0.3802, 0.8165], ["O", 0.0226, 0.6987, 0.9176], ["Hf", 0.6624, 0.9978, 0.9395], ["O", 0.4547, 0.7606, 0.8202], ["Hf", 0.0127, 0.2151, 0.6521], ["O", 0.1651, 0.3299, 0.6205], ["Hf", 0.3219, 0.0161, 0.7092], ["O", 0.8221, 0.8304, 0.9164], ["O", 0.172, 0.8317, 0.62], ["O", 0.8074, 0.9076, 0.8386], ["O", 0.6378, 0.2895, 0.7655], ["Hf", 0.3141, 0.3087, 0.7501], ["O", 0.5063, 0.4697, 0.7339], ["Hf", 0.331, 0.3406, 0.9365], ["O", 0.0078, 0.8114, 0.6665], ["O", 0.172, 0.6594, 0.6717], ["O", 0.8788, 0.6029, 0.8588], ["O", 0.5186, 0.0005, 0.966], ["Hf", 0.8154, 0.373, 0.7437], ["O", 0.5136, 0.2743, 0.8257], ["Hf", 0.4037, 0.5371, 0.8224], ["O", 0.1718, 0.1736, 0.6653], ["O", 0.3283, 0.1967, 0.9654], ["Hf", 0.3872, 0.3639, 0.6532], ["O", 0.625, 0.8861, 0.7295], ["O", 0.2968, 0.1748, 0.7202], ["O", 0.816, 0.2225, 0.7233], ["Hf", 0.6767, 0.9855, 0.6412], ["O", 0.8473, 0.6573, 0.6192], ["O", 0.3036, 0.9735, 0.6681], ["O", 0.72, 0.1293, 0.8334], ["Hf", 0.9898, 0.3147, 0.9334], ["O", 0.0743, 0.0089, 0.8281], ["O", 0.2889, 0.3165, 0.8424], ["Hf", 0.6915, 0.4503, 0.8442], ["O", 0.6259, 0.0233, 0.7825], ["O", 0.5009, 0.9841, 0.6189], ["O", 0.5141, 0.0722, 0.7165], ["Hf", 0.1648, 0.3569, 0.8692], ["O", 0.5769, 0.105, 0.9139], ["Hf", 0.1715, 0.684, 0.9437], ["O", 0.3291, 0.6758, 0.9659], ["O", 0.5116, 0.9232, 0.8688], ["Hf", 0.6963, 0.1248, 0.8767], ["O", 0.8224, 0.6873, 0.9641], ["P", 0.6341, 0.5324, 0.7107], ["O", 0.1616, 0.3355, 0.9638], ["Hf", 0.1927, 0.5144, 0.6978], ["O", 0.32, 0.4788, 0.6757], ["O", 0.3213, 0.0267, 0.8615], ["O", 0.6999, 0.6928, 0.718], ["O", 0.8781, 0.3987, 0.9138], ["Hf", 0.937, 0.3108, 0.8181], ["O", 0.6696, 0.2991, 0.8748], ["Hf", 0.0074, 0.5769, 0.8832], ["O", 0.1647, 0.542, 0.9117], ["O", 0.1588, 0.4409, 0.8116], ["O", 0.0047, 0.511, 0.6193], ["O", 0.334, 0.5599, 0.8624], ["Hf", 0.5413, 0.6924, 0.7443], ["O", 0.4348, 0.2553, 0.9131], ["Hf", 0.6646, 0.9017, 0.8064], ["O", 0.3364, 0.6812, 0.6188], ["O", 0.1617, 0.3556, 0.7384], ["O", 0.8461, 0.1613, 0.6188], ["O", 0.3166, 0.1612, 0.62], ["O", 0.4884, 0.4818, 0.62], ["O", 0.6658, 0.3326, 0.9635], ["O", 0.7379, 0.4775, 0.718], ["Hf", 0.5983, 0.1765, 0.8002], ["O", 0.6657, 0.3123, 0.6192], ["Hf", 0.9919, 0.8613, 0.9362], ["O", 0.8298, 0.131, 0.9094], ["Hf", 0.3484, 0.0357, 0.9034], ["O", 0.9524, 0.3739, 0.7758], ["O", 0.2048, 0.7162, 0.8647], ["O", 0.5186, 0.8811, 0.6705], ["Hf", 0.6617, 0.3463, 0.921], ["O", 0.6758, 0.5284, 0.913], ["P", 0.951, 0.0395, 0.8304], ["O", 0.6711, 0.8343, 0.6175], ["O", 0.1794, 0.8397, 0.732], ["Hf", 0.3546, 0.8664, 0.8404], ["Hf", 0.2994, 0.1431, 0.8245], ["O", 0.324, 0.8356, 0.917], ["O", 0.6473, 0.7556, 0.7805], ["Hf", 0.6413, 0.6731, 0.9332], ["Hf", 0.3814, 0.6965, 0.8964], ["O", 0.3748, 0.5089, 0.778], ["O", 0.0429, 0.5615, 0.7325], ["O", 0.3275, 0.6329, 0.7335], ["O", 0.0226, 0.3535, 0.679], ["O", 0.4969, 0.4997, 0.9646], ["O", 0.9904, 0.1673, 0.8516], ["O", 0.0016, 0.0062, 0.6191], ["O", 0.1448, 0.8293, 0.9667], ["O", 0.1725, 0.6949, 0.7762], ["O", 0.9999, 0.0014, 0.966], ["O", 0.0153, 0.4901, 0.9645], ["Hf", 0.3351, 0.8139, 0.648], ["Hf", 0.1772, 0.4992, 0.7686], ["O", 0.6817, 0.1752, 0.6621], ["O", 0.5682, 0.4988, 0.6815], ["O", 0.6648, 0.8379, 0.966], ["O", 0.2836, 0.1987, 0.7848], ["P", 0.0898, 0.7063, 0.7503], ["Hf", 0.9604, 0.6234, 0.6485], ["O", 0.7859, 0.4424, 0.6633], ["O", 0.8281, 0.0452, 0.6716], ["O", 0.9173, 0.1005, 0.8029]]}, "definitions": "The barrier for holes is the channel's valence edge less the insulator's, and that for electrons is the insulator's conduction edge less the channel's. By our own rule, the glass's valence edge passes over one filled level for every 20 anions, which in oxides usually puts it 0.2 to 0.7 eV under the highest, and with nitrogen can put it further. Its conduction edge passes over up to as many empty levels that are spread over fewer than ten atoms.", "run_times": ["r²SCAN and HSE06 on the channel's crystal (8 atoms): 8 s on 16 vCPUs (Intel Xeon).", "melt, quench and vibrations of the glass with PET-MAD, 6 runs (110 atoms): 2,249 to 2,726 s each on 4 vCPUs (AMD EPYC).", "r²SCAN relaxation of the glass in the DFT code, 6 runs (110 atoms): 255 to 842 s each on 16 vCPUs (AMD EPYC).", "levels of the glass in the DFT code, once with HSE06 and twice with dielectric-dependent PBE0, 6 runs (110 atoms): 584 to 987 s each on 16 vCPUs (AMD EPYC, Intel Xeon).", "melt and quench of the insulator on the channel with PET-MAD, 10 runs (290 atoms): 772 to 2,811 s each on 16 vCPUs (AMD EPYC, Intel Xeon).", "r²SCAN relaxation of the stack in the DFT code, 10 runs (386 atoms): 265 to 628 s each on 16 vCPUs (AMD EPYC, Intel Xeon)."]}